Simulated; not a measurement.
{"formula": "PbTaSe2", "space_group": "P-6m2", "property": "relaxed structure and ground state", "method": {"name": "SCAN", "program": "VASP 6.6.1", "in_general": "The crystal is relaxed with density functional theory in VASP, a plane-wave PAW code, using SCAN, a meta-GGA functional, with spin. DFT starts from a learned potential's guess (PET-MAD or PET-OMat) where that lies near the starting structure, and from the starting structure too where the guess goes far. A few collinear magnetic orders are tried wherever a moment survives, and the relaxation keeps the starting symmetry unless such an order lowers it. All this is at 0 K, for perfectly ordered crystals, without zero-point energy, spin–orbit coupling, a Hubbard U or long-range dispersion forces. VASP gives the energies, forces and stresses, and our own optimiser moves the atoms and the cell, with the stress corrected for the finite cutoff."}, "structure": {"cell": {"a": 3.45, "c": 9.396}, "sites": [["Pb", "1a", 0, 0, 0], ["Ta", "1d", "1/3", "2/3", 0.5], ["Se", "2g", 0, 0, 0.3255]], "relaxed_in": "SCAN", "starting_structure": "a measured one from the Crystallography Open Database", "before_relaxation": {"space_group": "P-6m2", "cell": {"a": 3.44, "c": 9.35}, "sites": [["Pb", "1a", 0, 0, 0], ["Ta", "1d", "1/3", "2/3", 0.5], ["Se", "2g", 0, 0, 0.31]]}}, "values": {"volume_Å3_per_atom": 24.22, "density_g_per_cm3": 9.36, "formation_energy_eV_per_atom": -0.689, "band_gap_eV": 0.0, "magnetic_order": "none"}, "measured": ["Measured at an unlisted temperature: a = 3.440 Å and c = 9.350 Å (Physica B and C (Netherland) 99, 121, 1980; COD 1537921). The relaxed volume is 1.1% larger. In the measured cell, the relaxed fractional coordinates put every atom within 0.15 Å of its measured place. One Pb atom's 2 nearest Se in the measured crystal lie at a mean of 2.90 Å, and in the relaxed one the same atoms lie at a mean of 3.06 Å. One Ta atom's 6 nearest Se in the measured crystal lie at a mean of 2.66 Å, and in the relaxed one the same atoms lie at a mean of 2.58 Å. Either the calculation or the measurement may be at fault, since published coordinates are often much less sure than the cell."], "notes_on_the_results": {"notes": ["Relaxed PbTaSe₂: space group P-6m2, 4 atoms in the primitive cell, 24.22 Å³ per atom, 9.36 g/cm³", "Neighbours: Pb has 2 Se at 3.06 Å (180° apart) and 6 Pb at 3.45 Å. Ta has 6 Se at 2.58 Å and 6 Ta at 3.45 Å [TaSe₆ trigonal prism]. Se has 3 Ta at 2.58 Å and 1 Pb at 3.06 Å.", "DFT ends in this structure both from the starting structure and from a learned potential's guess.", "Formation energy: −0.689 eV per atom, from fcc Pb (space group Fm-3m), bcc Ta (space group Im-3m) and trigonal Se (space group P3_121).", "Magnetism: no moments.", "This is the lowest state found from two collinear starts. On the structure relaxed from parallel spins, rougher runs with fewer k-points give the states these energies in meV per Ta: parallel, −1.6; no moments, 0. With each relaxed and with the full k-points, none of them keeps its moments.", "Band gap (SCAN): none, so it is a metal. The density of states at the Fermi level, averaged over about 0.1 eV, is 0.44 per eV per atom."]}, "run_times": {"this_calculation": ["VASP, SCAN single point, 4 runs (4 atoms, light settings): from 62 s to 2.0 min (both of those: 54 k-points, spin-polarised) on 4 vCPUs (AMD EPYC), summing to 6.0 min.", "The learned potential PET-OMat, finite-difference Hessian to precondition DFT's relaxation, 5 runs (4 atoms): 6 to 9 s each on 4 vCPUs (Intel Xeon), summing to 37 s.", "VASP, SCAN relaxation, 2 runs (4 atoms): 8.0 min (147 k-points, spin-polarised, 5 steps) and 8.1 min (324 k-points, 4 steps) on 4 vCPUs (AMD EPYC).", "VASP, SCAN relaxation, 2 runs (4 atoms, 1,536 k-points, 3 steps): 7.2 min (spin-polarised) and 9.5 min on 16 vCPUs.", "VASP, SCAN relaxation, with its SCF unconverged, 2 runs (4 atoms, 1,536 k-points, spin-polarised): 5.2 to 5.4 min each on 16 vCPUs (AMD EPYC).", "VASP, check of an input that wasn't run, unfinished: 2 s on 16 vCPUs (AMD EPYC).", "VASP, SCAN single point with band energies (4 atoms, 720 k-points, bands at 120 k-points): 8.0 min on 4 vCPUs (AMD EPYC).", "Together these used 9.3 vCPU-hours."]}}